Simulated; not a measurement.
{"formula": "Mo2CoIr5", "space_group": "Amm2", "property": "electric field gradients and quadrupole couplings", "method": {"name": "r²SCAN", "program": "dft", "known_error": "These runs use the DFT code's usual PAW data, as the ground state did."}, "notes": ["The gradients are for atoms at rest. Vzz is the tensor's principal value of largest size. A coupling is the size of eQVzz/h, for the isotope's tabulated quadrupole moment Q (Stone, IAEA, INDC(NDS)-0833, 2021). A site's number counts its element's sites in the structure's order.", "Spin–orbit coupling is left out, which can move the gradients at and beside Ir. In our tests it moved some heavy elements' by next to nothing, and Bi's in Bi₂Se₃ by over half.", "The gradients are those of the magnetic state, whose order, uneven filling of the orbitals or slight distortion can give a site a gradient or an asymmetry that the structure's symmetry forbids. Where it makes a site's atoms differ, the largest is given. An NQR line leaves out the hyperfine field of that order, which would split it.", "The remaining notes are on the crystal's structure and ground state.", "r²SCAN puts the magnetic metals Cr, Fe and Co too low in energy beside many of their compounds, so one that has been made can seem unstable, most of all where that element is among its competing phases.", "r²SCAN can give a metal moments that are too large, or that the real one lacks, and can choose the wrong order."], "caution": "Some of these results are doubtful; see the notes after them.", "values": {"sites": {"Mo1": {"Vzz_1e21_V_per_m2": -3.72, "asymmetry": 0.75, "isotope": "95Mo", "quadrupole_coupling_size_MHz": 1.98, "highest_NQR_line_MHz": 0.546}, "Mo2": {"Vzz_1e21_V_per_m2": 0.93, "asymmetry": 0.06, "isotope": "95Mo", "quadrupole_coupling_size_MHz": 0.496, "highest_NQR_line_MHz": 0.149}, "Co": {"Vzz_1e21_V_per_m2": -2.13, "asymmetry": 0.34, "isotope": "59Co", "quadrupole_coupling_size_MHz": 21.6, "highest_NQR_line_MHz": 4.58}, "Ir1": {"Vzz_1e21_V_per_m2": -5.4, "asymmetry": 0.1, "Vzz_axis": "along a", "isotope": "191Ir", "quadrupole_coupling_size_MHz": 107, "highest_NQR_line_MHz": 53.4}, "Ir2": {"Vzz_1e21_V_per_m2": 5.65, "asymmetry": 0.98, "isotope": "191Ir", "quadrupole_coupling_size_MHz": 112, "highest_NQR_line_MHz": 64.1}, "Ir3": {"Vzz_1e21_V_per_m2": 1.62, "asymmetry": 0.85, "Vzz_axis": "along b (towards a neighbouring Ir)", "isotope": "191Ir", "quadrupole_coupling_size_MHz": 31.9, "highest_NQR_line_MHz": 17.8}}}, "structure": {"cell": {"a": 4.353, "b": 5.462, "c": 9.451}, "sites": [["Mo", "2a", 0, 0, 0], ["Mo", "2b", 0.5, 0, 0.3374], ["Co", "2a", 0, 0, 0.5005], ["Ir", "2b", 0.5, 0, 0.831], ["Ir", "4d", 0, 0.2484, 0.752], ["Ir", "4e", 0.5, 0.2462, 0.5794]], "relaxed_in": "r²SCAN", "starting_structure": "a calculated one from the Open Quantum Materials Database"}, "ground_state": {"method": "r²SCAN", "program": "dft", "energy_above_hull_meV_per_atom": 21, "magnetic_order": "antiferromagnetic"}, "notes_on_the_results": {"notes": ["At Ir3, a coarser mesh of k-points changes the gradient by 8%.", "By Löwdin's projections in the DFT code, Ir1's d orbitals hold 7.83 electrons, and dxy + dx²−y² − (dxz + dyz)/2 − dz² is +0.03, with z along the axis of Vzz; Ir2's d orbitals hold 7.88 electrons, and dxy + dx²−y² − (dxz + dyz)/2 − dz² is −0.09, with z along the axis of Vzz; Ir3's d orbitals hold 7.88 electrons, and dxy + dx²−y² − (dxz + dyz)/2 − dz² is +0.02, with z along the axis of Vzz. These counts move charge from anions to cations, so they compare only between sites with like neighbours, and to about 0.03 electron. A positive imbalance makes Vzz more positive, but uneven p orbitals, which aren't counted, often outweigh it.", "The gradient at Ir1, Ir2 and Ir3 is less sure than the known error says.", "At Mo1, Mo2 and Co, a coarser mesh of k-points may change the gradient by up to a quarter, or by 0.04 × 10²¹ V/m² where it is small.", "Where the asymmetry is near 1, Vzz's sign and axis say little."]}, "run_times": {"this_property": ["r²SCAN single point with electric field gradients (16 atoms, 880 k-points, spin-polarised): 99 s on 16 vCPUs (Intel Xeon).", "r²SCAN single point with electric field gradients on a coarser k-mesh as a check (16 atoms, 392 k-points, spin-polarised): 90 s on 16 vCPUs (Intel Xeon).", "r²SCAN single point (16 atoms, 392 k-points, spin-polarised): 75 s on 16 vCPUs (AMD EPYC).", "Together these used 70 vCPU-minutes."]}}